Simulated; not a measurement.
{"formula": "BaAuGe2", "space_group": "Cmcm", "property": "plasma frequency and Fermi velocity", "method": {"name": "r²SCAN", "program": "The DFT code and BoltzTraP2 26.3.1", "known_error": "In our tests on 28 metals, its plasma frequencies missed the measured ones by 13% in the median and were mostly too high, most of all in the magnets Fe and FeSn, at 1.7 and 2.6 times the measured."}, "notes": ["BoltzTraP2 interpolated the bands from 1193 irreducible k-points. The sums over the Fermi surface are at 300 K, without spin–orbit coupling. The plasma frequency is Drude's, unscreened. All electrons are taken to have one mean free path λ, which isn't calculated. Correlations that make electrons heavier are left out."], "caution": "The crystal's structure or ground state is in some doubt; see the notes after the results.", "structure": {"cell": {"a": 4.824, "b": 18.37, "c": 4.47}, "sites": [["Ba", "4c", 0, 0.107, 0.25], ["Au", "4c", 0, 0.3212, 0.25], ["Ge", "4c", 0, 0.4633, 0.25], ["Ge", "4c", 0, 0.7517, 0.25]], "relaxed_in": "r²SCAN", "starting_structure": "a calculated one from the Alexandria database"}, "values": {"plasma_frequency_eV": 3.95, "rms_fermi_velocity_1e5_m_per_s": 6.33, "resistivity_times_mean_free_path_1e-16_ohm_m2": 20.9, "lowest_plasma_frequency_eV": 2.13, "highest_plasma_frequency_eV": 4.93, "resistivity_times_mean_free_path_along_best_axis_1e-16_ohm_m2": 13.5, "resistivity_times_mean_free_path_along_worst_axis_1e-16_ohm_m2": 62.7}, "ground_state": {"method": "r²SCAN", "program": "dft", "energy_above_hull_meV_per_atom": 28, "magnetic_order": "none"}, "notes_on_the_results": {"notes": ["The plasma frequency is 4.93 eV along c, 4.25 along a and 2.13 along b, with a root mean square of 3.95. On their own k-mesh, these sums have 0.37 states per eV and atom at the Fermi level.", "The resistivity times λ is 13.5 × 10⁻¹⁶ Ω m² along c, 18.6 along a and 62.7 along b, with a harmonic mean of 20.9.", "The remaining notes are on the crystal's structure and ground state.", "Another structure of this formula, one built by analogy with a form of BaLaSi₂, in space group Cmcm too but with its atoms arranged differently, lies 19 meV per atom below the crystal."]}, "run_times": {"this_property": ["r²SCAN single point with band energies (8 atoms, 280 k-points, bands at 79 k-points): 30 s on 4 vCPUs (AMD EPYC).", "r²SCAN single point with band energies, 6 runs (8 atoms, 280 k-points): from 17 s (bands at 468 k-points) to 27 s (bands at 1,193 k-points) on 16 vCPUs (AMD EPYC), summing to 2.2 min.", "BoltzTraP2, band interpolation and Boltzmann transport, 4 runs (8 atoms, 6 bands): from 3 s (79 irreducible k-points) to 10 s (1,193 irreducible k-points) on 4 vCPUs (AMD EPYC), summing to 22 s.", "Together these used 39 vCPU-minutes."]}}